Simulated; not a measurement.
{"formula": "SrRu2O6", "space_group": "P6_3/mcm", "property": "Mössbauer parameters", "of": {"nucleus": "99Ru"}, "method": {"name": "r²SCAN", "program": "dft", "known_error": "In our tests its isomer shifts missed 11 measured ones by 0.06 mm/s on average, of a range of 1.9."}, "notes": ["The parameters are for atoms at rest. Velocities are for the γ ray of 89.4 keV. The coupling is eQVzz, for the excited level's tabulated quadrupole moment Q of +231 mb (Stone, IAEA, INDC(NDS)-0833, 2021).", "The hyperfine field rests on the calculated magnetic order, leaves out its orbital and dipolar parts, which can be as large, and isn't given as a value. In our tests on two oxides, with parallel spins, it was 0.9 and 2.9 times the measured one.", "The isomer shift is against Ru metal, from the density at the nucleus by a straight line that is fitted to the measured shifts of 11 sites. Four of those are complex ions, which we calculated in salts of our own choice. We haven't compared this nucleus's calculated couplings with measured ones.", "The gradients are those of the magnetic state, whose order, uneven filling of the orbitals or slight distortion can give a site a gradient or an asymmetry that the structure's symmetry forbids.", "The gradient at Ru depends on how its open d shell is filled, which spin–orbit coupling, left out here, can change. In our tests on four salts of Fe with nearly degenerate d orbitals, the splittings were mostly 1.6 to 3 times too large.", "The remaining notes are on the crystal's structure and ground state.", "r²SCAN can choose the wrong magnetic order, or give one to a crystal that really has none."], "caution": "The crystal's structure or ground state is in some doubt; see the notes after the results.", "values": {"sites": {"Ru": {"isomer_shift_mm_per_s": 0.05, "quadrupole_coupling_mm_per_s": 0.37, "Vzz_1e21_V_per_m2": 4.84, "asymmetry": 0, "Vzz_axis": "along c", "contact_hyperfine_field_T": null}}}, "structure": {"cell": {"a": 5.203, "c": 10.598}, "sites": [["Sr", "2a", 0, 0, 0.25], ["Ru", "4d", "1/3", "2/3", 0], ["O", "12k", 0.3779, 0, 0.0994]], "relaxed_in": "r²SCAN", "starting_structure": "a calculated one from the Open Quantum Materials Database"}, "ground_state": {"method": "r²SCAN", "program": "dft", "energy_above_hull_meV_per_atom": 0, "magnetic_order": "antiferromagnetic"}, "notes_on_the_results": {"notes": ["At Ru the calculation gives a contact hyperfine field of size 55.3 T.", "By Löwdin's projections, Ru's d orbitals hold 5.98 electrons, and dxy + dx²−y² − (dxz + dyz)/2 − dz² is +0.07, with z along the axis of Vzz. These counts move charge from anions to cations, so they compare only between sites with like neighbours, and to about 0.03 electron. A positive imbalance makes Vzz more positive, but uneven p orbitals, which aren't counted, often outweigh it.", "The remaining notes are on the crystal's structure and ground state.", "Without a U, the gap in r²SCAN of a compound with moments on an open d shell can be several times too narrow.", "The ground state leaves out spin–orbit coupling, which is strong on Ru, and can change or remove the moments, and with them the order and any gap."]}, "run_times": {"this_property": ["r²SCAN single point with electric field gradients (18 atoms, 196 k-points, spin-polarised): 62 s on 4 vCPUs (AMD EPYC).", "r²SCAN single point (18 atoms, 196 k-points, spin-polarised): 61 s on 4 vCPUs (AMD EPYC).", "Together these used 8.2 vCPU-minutes."]}}